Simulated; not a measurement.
{"material": "amorphous Hf₅₄Al₄₆ oxide", "nominal_atomic_percent": {"Al": 16.61, "Hf": 19.49, "O": 63.9}, "how_its_cells_were_made": "The learned potential PET-MAD-S 1.6 cooled 6 melts of about 97 atoms (starting temperature 4100 to 4400 K) at 90 to 98 K/ps, with its pressure corrected to DFT's, to 45% of their starting temperature, and then to 300 K in a few ps. VASP, in r²SCAN+rVV10 without spin, then relaxed each glass's atoms and volume at 0 K. Springs kept the hot anions from pairing. So fast a quench leaves more disorder than a real glass has, and the composition may really crystallise or unmix.", "cell": "Number 6 of 6. One cell's values scatter about the glass's.", "atoms_in_the_cell": {"Al": 16, "Hf": 19, "O": 62}, "structure": {"method": "A learned potential's quench, last relaxed in r²SCAN+rVV10 by our DFT code.", "cubic_cell_side_angstrom": 10.471, "positions_angstrom": {"Al": [[5.97, 1.65, 9.85], [6.91, 3.21, 4.62], [2.76, 5.04, 1.75], [7.74, 2.06, 7.21], [2.66, 0.04, 7.68], [8.2, 5.28, 2.73], [4.83, 9.22, 3.2], [2.02, 9.73, 10.35], [2.46, 4.36, 7.32], [4.95, 1.16, 5.53], [9.41, 6.73, 6.5], [5.6, 10.19, 7.74], [0.28, 2.27, 7.23], [0.58, 4.0, 9.84], [7.37, 9.28, 9.93], [0.47, 6.76, 1.05]], "Hf": [[5.76, 4.16, 7.5], [8.52, 8.29, 1.99], [9.18, 1.75, 0.31], [7.37, 9.41, 5.52], [1.44, 7.5, 8.45], [3.88, 7.31, 6.19], [9.72, 9.98, 8.0], [6.87, 7.17, 7.88], [2.27, 0.8, 3.22], [2.63, 2.06, 0.36], [6.86, 0.79, 2.57], [9.68, 0.93, 4.21], [5.53, 6.27, 3.63], [4.48, 7.29, 0.27], [1.54, 8.17, 3.49], [0.31, 4.05, 4.43], [5.56, 3.74, 1.32], [8.39, 5.64, 10.08], [3.53, 3.62, 4.29]], "O": [[7.06, 2.04, 0.71], [1.93, 4.5, 3.28], [1.08, 0.69, 7.29], [3.43, 1.5, 4.66], [5.07, 0.08, 2.05], [9.13, 10.28, 6.0], [6.91, 4.86, 4.02], [1.98, 4.08, 0.45], [0.67, 9.26, 9.33], [7.13, 4.94, 1.24], [4.39, 4.79, 2.67], [8.71, 6.16, 8.04], [2.12, 3.73, 5.72], [5.09, 7.96, 4.58], [2.9, 0.46, 9.39], [8.84, 0.03, 9.86], [5.72, 10.38, 4.44], [7.85, 9.07, 8.11], [9.25, 1.68, 8.02], [0.49, 6.1, 9.85], [10.21, 5.72, 5.37], [2.81, 8.73, 7.46], [7.28, 9.63, 1.23], [4.6, 2.56, 10.42], [1.95, 0.29, 1.26], [5.98, 10.47, 9.4], [5.61, 8.66, 6.91], [2.75, 8.12, 10.18], [0.71, 9.95, 3.99], [7.75, 1.66, 4.36], [4.21, 5.39, 0.42], [5.42, 6.12, 7.01], [5.9, 7.94, 9.57], [6.68, 0.68, 6.66], [9.11, 1.1, 2.14], [0.78, 2.04, 3.54], [6.6, 2.54, 8.51], [4.98, 7.68, 2.11], [5.28, 2.95, 5.52], [3.93, 3.7, 7.91], [3.18, 2.44, 2.24], [2.57, 6.11, 7.53], [9.24, 3.98, 3.23], [10.43, 8.02, 7.22], [8.17, 9.61, 3.64], [9.31, 3.85, 10.17], [0.99, 3.69, 8.11], [0.64, 2.12, 10.24], [7.49, 6.97, 3.02], [8.29, 7.7, 10.44], [7.49, 3.56, 6.35], [4.21, 0.55, 7.04], [2.24, 7.4, 5.07], [10.07, 2.51, 5.65], [5.96, 2.68, 2.97], [4.19, 5.5, 5.0], [6.63, 5.3, 9.07], [3.08, 9.31, 3.26], [0.1, 8.33, 1.85], [2.01, 6.66, 1.91], [9.41, 6.06, 1.57], [7.88, 7.5, 5.96]]}}, "density": {"method": "The volume that VASP's r²SCAN+rVV10 gave after the learned potential's quench.", "known_error": "It was 4% from the measured density (root mean square) in 45 oxide glasses and dense films.", "g_per_cm3": 6.96}, "thermal_conductivity": {"method": "Calculated by the harmonic theory of Allen and Feldman, in r²SCAN+rVV10 without spin, by our plane-wave PAW DFT code. That relaxed the cell's atoms again at its volume, to 0.003 eV/Å, and found its force constants by perturbation theory, at 500 eV and Γ. They were interpolated to 4×4×4 wavevectors, with the long-ranged forces of the Born charges. A mode's diffusivity sums its couplings to the others by the heat flux, and we gave that sum's delta function a Gaussian's standard deviation of 1.3 meV, which is four spacings of the lower half of the modes. The modes have Bose–Einstein statistics, and the structure is frozen at every temperature. Anharmonicity, the long free paths of sound waves, any electrons' heat and a film's interfaces are left out.", "known_error": "It usually reads low, and it failed its check on films. For about 55 bulk oxide glasses at room temperature, it gave a median 0.8 of the measured value, and 0.65 to 1.1 for eight in ten. About a quarter of those were measured as diffusivities, which we multiplied by our own heat capacities. For 19 oxide and nitride films the median was 0.8 too, but that range was 0.5 to 1.6, and it predicted the changes between one laboratory's films no better than assuming none. In–Zn and In–Ga–Zn oxides read 0.45 to 0.75, and no oxide of Hf or Zr could be checked. Other temperatures are nearly unchecked, and the cold values can be much lower still, as Si₃N₄'s was at 100 K.", "at_300_k_w_per_m_k": 0.827, "along_x_y_and_z_at_300_k_w_per_m_k": [0.841, 0.834, 0.808], "by_temperature_w_per_m_k": {"100 K": 0.355, "150 K": 0.518, "200 K": 0.65, "250 K": 0.752, "300 K": 0.827, "400 K": 0.926, "500 K": 0.984, "600 K": 1.02}}, "dielectric_response": {"method": "Perturbation theory in r²SCAN+rVV10 by our DFT code, on a shifted 2×2×2 mesh, with the ions' part from the harmonic modes at Γ. One soft mode can dominate that part in a cell.", "known_error": "These weren't themselves checked against measurements. In 356 oxide cells both constants were a median 2% above those of a method in VASP, whose static constant erred by about 25% against measured oxides. That one was 1.6 to 1.8 times too high for five of nine films with much La or Zr, and only 0.4 to 0.6 of the four highest measured constants, those of Nb₂O₅, SrTa₂O₆, LaLuO₃ and a bismuth borate.", "electronic_dielectric_constant": 3.68, "static_dielectric_constant": 12.5, "mean_born_charges_e": {"Al": 2.93, "Hf": 4.71, "O": -2.2}}, "run_times": ["r²SCAN+rVV10 relaxation, perturbation theory with a field and Allen–Feldman sums in our DFT code (97 atoms): 529 s on 16 vCPUs (AMD EPYC)."]}